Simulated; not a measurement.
{"material": "amorphous Y₄₉Hf₂₈Ta₂₃ oxide", "nominal_atomic_percent": {"Hf": 9.76, "O": 65.16, "Ta": 8.01, "Y": 17.07}, "how_its_cells_were_made": "The learned potential PET-MAD-S 1.6 cooled 6 melts of about 101 atoms (starting temperature 4400 to 4500 K) at 96 to 99 K/ps, with its pressure corrected to DFT's, to 45% of their starting temperature, and then to 300 K in a few ps. VASP, in r²SCAN+rVV10 without spin, then relaxed each glass's atoms and volume at 0 K. Springs kept the hot anions from pairing. So fast a quench leaves more disorder than a real glass has, and the composition may really crystallise or unmix.", "cell": "Number 2 of 6. One cell's values scatter about the glass's.", "atoms_in_the_cell": {"Hf": 10, "O": 64, "Ta": 8, "Y": 16}, "structure": {"method": "A learned potential's quench, last relaxed in r²SCAN+rVV10 by our DFT code.", "cubic_cell_side_angstrom": 10.937, "positions_angstrom": {"Hf": [[4.1, 5.1, 9.43], [5.56, 2.76, 7.29], [6.96, 7.03, 7.91], [2.82, 1.1, 5.03], [10.13, 7.69, 7.89], [1.85, 8.79, 5.42], [4.33, 9.14, 2.78], [2.57, 6.26, 3.04], [10.32, 7.81, 2.47], [6.87, 9.94, 9.19]], "O": [[2.48, 9.83, 8.87], [3.51, 4.21, 3.61], [9.79, 4.79, 4.44], [7.92, 3.45, 7.37], [3.09, 7.02, 9.91], [5.69, 3.64, 9.11], [2.26, 4.46, 9.66], [1.31, 2.45, 0.81], [10.35, 2.36, 8.79], [6.49, 2.54, 1.15], [6.71, 5.21, 3.48], [10.48, 4.24, 10.82], [2.13, 1.39, 3.24], [1.65, 10.73, 6.07], [9.6, 2.16, 1.45], [5.69, 10.65, 2.55], [1.78, 1.32, 8.45], [7.83, 2.81, 4.21], [1.8, 5.65, 5.02], [8.87, 10.9, 8.97], [3.44, 10.26, 1.31], [5.91, 8.85, 4.35], [8.75, 6.28, 7.11], [1.15, 7.94, 3.71], [7.49, 5.66, 9.35], [7.33, 10.13, 0.22], [0.03, 0.39, 10.92], [3.08, 7.73, 6.5], [7.93, 4.89, 0.91], [4.97, 6.26, 7.95], [3.1, 7.72, 1.81], [5.33, 5.14, 0.15], [4.3, 1.02, 7.16], [3.74, 3.94, 7.5], [6.0, 7.87, 2.09], [4.29, 6.81, 3.96], [6.07, 7.98, 9.61], [6.57, 1.11, 8.86], [0.45, 8.18, 0.75], [4.75, 1.54, 4.73], [10.87, 6.24, 8.97], [7.83, 10.72, 4.42], [3.41, 9.93, 4.44], [8.75, 7.86, 1.06], [8.3, 2.82, 9.92], [4.82, 10.25, 9.67], [9.9, 9.88, 2.3], [6.05, 9.18, 7.34], [7.08, 1.3, 6.49], [10.94, 9.03, 9.12], [10.27, 1.37, 4.18], [2.45, 4.99, 1.44], [0.76, 3.58, 3.2], [8.33, 7.58, 3.63], [8.36, 8.4, 8.67], [0.1, 8.68, 6.44], [5.73, 3.97, 5.74], [3.86, 1.77, 10.13], [6.47, 6.59, 5.82], [9.58, 1.07, 6.73], [10.86, 4.29, 6.84], [10.93, 5.97, 2.06], [4.13, 2.36, 1.87], [1.78, 2.77, 5.7]], "Ta": [[2.52, 3.18, 2.2], [8.65, 1.31, 5.03], [10.56, 2.3, 10.77], [8.32, 1.65, 8.21], [6.5, 7.06, 3.9], [3.5, 0.57, 8.83], [6.8, 3.81, 10.8], [0.6, 4.22, 5.04]], "Y": [[7.89, 4.76, 5.54], [0.21, 0.74, 2.34], [7.6, 9.6, 2.46], [0.29, 10.78, 7.84], [1.6, 3.36, 7.94], [6.94, 6.88, 0.34], [9.65, 9.53, 10.78], [2.32, 8.93, 0.06], [1.03, 5.91, 10.87], [4.14, 5.64, 5.92], [9.37, 4.64, 8.72], [4.1, 8.3, 8.39], [5.79, 10.59, 5.56], [5.59, 3.15, 3.44], [9.57, 4.25, 2.29], [5.16, 0.69, 0.69]]}}, "density": {"method": "The volume that VASP's r²SCAN+rVV10 gave after the learned potential's quench.", "known_error": "It was 4% from the measured density (root mean square) in 45 oxide glasses and dense films.", "g_per_cm3": 7.21}, "thermal_conductivity": {"method": "Calculated by the harmonic theory of Allen and Feldman, in r²SCAN+rVV10 without spin, by our plane-wave PAW DFT code. That relaxed the cell's atoms again at its volume, to 0.003 eV/Å, and found its force constants by perturbation theory, at 500 eV and Γ. They were interpolated to 4×4×4 wavevectors, with the long-ranged forces of the Born charges. A mode's diffusivity sums its couplings to the others by the heat flux, and we gave that sum's delta function a Gaussian's standard deviation of 1.1 meV, which is four spacings of the lower half of the modes. The modes have Bose–Einstein statistics, and the structure is frozen at every temperature. Anharmonicity, the long free paths of sound waves, any electrons' heat and a film's interfaces are left out.", "known_error": "It usually reads low, and it failed its check on films. For about 55 bulk oxide glasses at room temperature, it gave a median 0.8 of the measured value, and 0.65 to 1.1 for eight in ten. About a quarter of those were measured as diffusivities, which we multiplied by our own heat capacities. For 19 oxide and nitride films the median was 0.8 too, but that range was 0.5 to 1.6, and it predicted the changes between one laboratory's films no better than assuming none. In–Zn and In–Ga–Zn oxides read 0.45 to 0.75, and no oxide of Hf or Zr could be checked. Other temperatures are nearly unchecked, and the cold values can be much lower still, as Si₃N₄'s was at 100 K.", "cautions": ["Some of these results are doubtful; see the notes after them."], "at_300_k_w_per_m_k": 0.794, "along_x_y_and_z_at_300_k_w_per_m_k": [0.768, 0.808, 0.806], "by_temperature_w_per_m_k": {"100 K": 0.406, "150 K": 0.555, "200 K": 0.663, "250 K": 0.74, "300 K": 0.794, "400 K": 0.861, "500 K": 0.898, "600 K": 0.92}, "notes_on_the_results": {"cautions": ["In this cell, some interpolated modes away from Γ are imaginary, and are left out."]}}, "dielectric_response": {"method": "Perturbation theory in r²SCAN+rVV10 by our DFT code, on a shifted 2×2×2 mesh, with the ions' part from the harmonic modes at Γ. One soft mode can dominate that part in a cell.", "known_error": "These weren't themselves checked against measurements. In 356 oxide cells both constants were a median 2% above those of a method in VASP, whose static constant erred by about 25% against measured oxides. That one was 1.6 to 1.8 times too high for five of nine films with much La or Zr, and only 0.4 to 0.6 of the four highest measured constants, those of Nb₂O₅, SrTa₂O₆, LaLuO₃ and a bismuth borate.", "electronic_dielectric_constant": 4.12, "static_dielectric_constant": 19.8, "mean_born_charges_e": {"Hf": 4.74, "O": -2.41, "Ta": 5.53, "Y": 3.91}}, "run_times": ["r²SCAN+rVV10 relaxation, perturbation theory with a field and Allen–Feldman sums in our DFT code (98 atoms): 600 s on 16 vCPUs (AMD EPYC)."]}